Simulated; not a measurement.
{"formula": "Cu2RuO5", "space_group": "P4mm", "property": "Raman spectrum", "method": {"name": "harmonic modes at Γ, from force constants by displacements in r²SCAN+rVV10", "program": "The DFT code, with our own scripts for the modes and their symmetries", "known_error": "In our tests on 11 magnets with a gap, ten of them with a U, half of 62 measured Raman lines were met within 1.2%, and nine in ten within 3.8%."}, "notes": ["Only a few kinds of bond are examined in naming a mode's motion, so it may also stretch others.", "The magnetic order has less symmetry than the atoms, and the modes are averaged over its domains, so any splitting that it causes is left out.", "Scattering by magnons is left out.", "The remaining notes are on the crystal's structure and ground state.", "r²SCAN binds monovalent Cu in oxides too weakly against divalent Cu and the metal, by about 0.1 eV for each Cu atom in our test against measurement. So it makes Cu₂O unstable against CuO and Cu, though the real one is stable.", "Without a U, the gap in r²SCAN+rVV10 of a compound with moments on an open d shell can be several times too narrow.", "r²SCAN+rVV10 can choose the wrong magnetic order, or give one to a crystal that really has none."], "caution": "Some of these results are doubtful; see the notes after them.", "structure": {"cell": {"a": 5.375, "c": 4.867}, "sites": [["Cu", "2c", 0.5, 0, 0], ["Ru", "1a", 0, 0, 0.1896], ["O", "1a", 0, 0, 0.5296], ["O", "4d", 0.2285, 0.2285, 0.0364]], "relaxed_in": "r²SCAN+rVV10", "starting_structure": "a calculated one from the Alexandria database"}, "values": {"lines_allowed_by_symmetry": 14, "strongest_line_cm-1": null, "strongest_line_percent_of_area": null, "strongest_line_efficiency_1e-9_per_cm_per_sr": null, "total_efficiency_1e-9_per_cm_per_sr": null, "lines": [{"frequency_cm-1": 112, "symmetry": "E", "kinetic_energy_and_motion": "O 80%; turns RuO₅ groups"}, {"frequency_cm-1": 148, "symmetry": "B1", "kinetic_energy_and_motion": "Cu 100%"}, {"frequency_cm-1": 166, "symmetry": "A1", "kinetic_energy_and_motion": "Cu 56%, Ru 33%"}, {"frequency_cm-1": 196, "symmetry": "B2", "kinetic_energy_and_motion": "O 100%; bends RuO₅ groups"}, {"frequency_cm-1": 243, "symmetry": "E", "kinetic_energy_and_motion": "Cu 50%, O 39%"}, {"frequency_cm-1": 278, "symmetry": "E", "kinetic_energy_and_motion": "O 70%, Cu 26%; bends RuO₅ groups"}, {"frequency_cm-1": 345, "symmetry": "E", "kinetic_energy_and_motion": "Cu 59%, Ru 21%, O 21%"}, {"frequency_cm-1": 355, "symmetry": "A1", "kinetic_energy_and_motion": "O 82%, Ru 16%; bends RuO₅ groups"}, {"frequency_cm-1": 561, "symmetry": "B2", "kinetic_energy_and_motion": "O 100%; stretches Ru–O antisymmetrically"}, {"frequency_cm-1": 618, "symmetry": "E", "kinetic_energy_and_motion": "O 83%; bends RuO₅ groups"}, {"frequency_cm-1": 644, "symmetry": "B1", "kinetic_energy_and_motion": "O 100%; bends RuO₅ groups"}, {"frequency_cm-1": 666, "symmetry": "E", "kinetic_energy_and_motion": "O 81%, Ru 18%; stretches Ru–O antisymmetrically"}, {"frequency_cm-1": 707, "symmetry": "A1", "kinetic_energy_and_motion": "O 95%; stretches Ru–O"}, {"frequency_cm-1": 1003, "symmetry": "A1", "kinetic_energy_and_motion": "O 86%; stretches Ru–O antisymmetrically"}], "optical_modes_by_where_symmetry_allows_them": {"Raman": "2B1 + 2B2", "Raman and infrared": "4A1 + 6E", "neither Raman nor infrared": "A2"}}, "ground_state": {"method": "r²SCAN+rVV10", "program": "dft", "energy_above_hull_meV_per_atom": 179, "magnetic_order": "antiferromagnetic"}, "notes_on_the_results": {"notes": ["The lines' areas aren't calculated. The DFT code gives a magnet's only in a GGA, and in PBEsol without a U this one has no gap, or almost none.", "Its harmonic spectrum, by frozen waves, has a mode of 19i cm⁻¹ at R, so the crystal may distort at 0 K, and all of this is for the undistorted structure.", "The remaining notes are on the crystal's structure and ground state.", "The crystal's relaxation began in space group Cm with 8 atoms in the primitive cell, and ended within 0.03 Å of the higher symmetry of space group P4mm."]}, "run_times": {"this_property": ["r²SCAN+rVV10 finite-difference Γ-point phonons with their ground state (8 atoms, 160 k-points, spin-polarised): 51 min on 16 vCPUs (AMD EPYC).", "PBEsol single point (8 atoms, 72 k-points, spin-polarised): 19 s on 4 vCPUs (Intel Xeon).", "Together these used 14 vCPU-hours."]}}